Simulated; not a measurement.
{"formula": "C13H20BrNO4", "space_group": "P-1", "property": "relaxed structure and formation energy", "method": {"name": "r²SCAN+rVV10", "program": "dft", "known_error": "On molecular and organic crystals with hydrogen in our tests, none with a Hubbard U, it put 14 formation energies 0.1 eV per atom below their measured enthalpies, and made volumes 5% too small, on average. Its competing phases and elements may have used any of our builds. Put on one zero, their energies agreed within 0.13 meV per atom in nine of ten, but about one magnetic run in fifty ended in another state."}, "notes": ["The hull is built from a list of measured and predicted phases of these elements, in the same method. Most of those were relaxed by a learned potential and then loosely by DFT, which in a few left the potential's cell as it was.", "The formation energy leaves out zero-point energy, which matters with so much hydrogen.", "The cohesive energy is relative to free atoms, and not to free molecules.", "An organic compound can lie far above the hull and still keep, since its bonds change only over high barriers.", "The groups are judged by their atoms' distances, and leave out bonds to metals.", "A label such as C1 counts that element's sites, in the structure's order.", "The formation energy is relative to graphite, H₂ molecules, O₂ molecules, N₂ molecules and solid Br₂.", "Our list of phases has no other structure of this formula, so none was compared.", "In a crystal of molecules, the gap in r²SCAN+rVV10 was typically 35 to 45% narrower than by G₀W₀ in our tests."], "structure": {"cell": {"a": 8.654, "b": 9.003, "c": 10.426, "alpha": 103.79, "beta": 112.41, "gamma": 102.16}, "sites": [["C", "2i", 0.0247, 0.4155, 0.2093], ["C", "2i", 0.0544, 0.532, 0.3488], ["C", "2i", 0.1266, 0.0231, 0.9001], ["C", "2i", 0.1397, 0.3376, 0.5811], ["C", "2i", 0.1467, 0.6386, 0.8875], ["C", "2i", 0.2511, 0.5667, 0.8214], ["C", "2i", 0.2578, 0.0478, 0.5583], ["C", "2i", 0.2958, 0.1013, 0.0434], ["C", "2i", 0.3609, 0.234, 0.4373], ["C", "2i", 0.3673, 0.2153, 0.58], ["C", "2i", 0.3956, 0.6953, 0.814], ["C", "2i", 0.4432, 0.7375, 0.3021], ["C", "2i", 0.446, 0.2144, 0.0344], ["H", "2i", 0.0253, 0.9358, 0.9074], ["H", "2i", 0.1309, 0.3828, 0.1933], ["H", "2i", 0.1214, 0.0124, 0.4747], ["H", "2i", 0.1452, 0.9663, 0.8053], ["H", "2i", 0.2071, 0.726, 0.9987], ["H", "2i", 0.2243, 0.1967, 0.3528], ["H", "2i", 0.2465, 0.7556, 0.6549], ["H", "2i", 0.2597, 0.044, 0.6626], ["H", "2i", 0.27, 0.1665, 0.1319], ["H", "2i", 0.3152, 0.4954, 0.8825], ["H", "2i", 0.3148, 0.9584, 0.5229], ["H", "2i", 0.3378, 0.0036, 0.0756], ["H", "2i", 0.3666, 0.6143, 0.2821], ["H", "2i", 0.379, 0.8195, 0.3377], ["H", "2i", 0.3991, 0.3027, -0.012], ["H", "2i", 0.4308, 0.3596, 0.4572], ["H", "2i", 0.4282, 0.1583, 0.3972], ["H", "2i", 0.4392, 0.6282, 0.7396], ["H", "2i", 0.4433, 0.745, 0.1993], ["H", "2i", 0.4845, 0.1428, 0.9585], ["O", "2i", 0.0272, 0.2488, 0.458], ["O", "2i", 0.1945, 0.6067, 0.4606], ["O", "2i", 0.3047, 0.3376, 0.6502], ["O", "2i", 0.3295, 0.8095, 0.76], ["N", "2i", 0.1129, 0.4576, 0.6739], ["Br", "2i", 0.017, 0.1873, 0.8498]], "relaxed_in": "r²SCAN+rVV10", "before_relaxation": {"source": "a measured one from the Crystallography Open Database", "space_group": "P-1", "cell": {"a": 8.834, "b": 9.075, "c": 10.728, "alpha": 104.18, "beta": 113.76, "gamma": 101.37}, "sites": [["C", "2i", 0.0194, 0.4211, 0.2134], ["C", "2i", 0.051, 0.5367, 0.351], ["C", "2i", 0.1325, 0.0348, 0.9015], ["C", "2i", 0.1388, 0.3347, 0.58], ["C", "2i", 0.1499, 0.6338, 0.8815], ["C", "2i", 0.2528, 0.563, 0.8178], ["C", "2i", 0.2644, 0.05, 0.5536], ["C", "2i", 0.302, 0.1077, 0.0433], ["C", "2i", 0.3571, 0.2406, 0.4414], ["C", "2i", 0.3667, 0.2188, 0.5799], ["C", "2i", 0.3922, 0.6901, 0.812], ["C", "2i", 0.4446, 0.7308, 0.3027], ["C", "2i", 0.4473, 0.2251, 0.039], ["H", "2i", 0.0513, 0.9467, 0.9063], ["H", "2i", 0.1073, 0.3903, 0.195], ["H", "2i", 0.1426, 0.0213, 0.4788], ["H", "2i", 0.1562, 0.9881, 0.8204], ["H", "2i", 0.1997, 0.7091, 0.9781], ["H", "2i", 0.234, 0.204, 0.3666], ["H", "2i", 0.2542, 0.7675, 0.6769], ["H", "2i", 0.267, 0.045, 0.6446], ["H", "2i", 0.2793, 0.1647, 0.1217], ["H", "2i", 0.3103, 0.4992, 0.8743], ["H", "2i", 0.3172, 0.9742, 0.5202], ["H", "2i", 0.3429, 0.0197, 0.0684], ["H", "2i", 0.3831, 0.6188, 0.2836], ["H", "2i", 0.3865, 0.801, 0.3358], ["H", "2i", 0.4027, 0.3065, 0.0031], ["H", "2i", 0.4119, 0.3548, 0.4622], ["H", "2i", 0.4191, 0.1771, 0.4061], ["H", "2i", 0.4281, 0.6348, 0.7412], ["H", "2i", 0.4423, 0.7401, 0.2129], ["H", "2i", 0.481, 0.1657, 0.9694], ["O", "2i", 0.0278, 0.2474, 0.4587], ["O", "2i", 0.1897, 0.6109, 0.4612], ["O", "2i", 0.3022, 0.3348, 0.6493], ["O", "2i", 0.3253, 0.8077, 0.7666], ["N", "2i", 0.114, 0.4538, 0.6715], ["Br", "2i", 0.0222, 0.1971, 0.8627]]}}, "values": {"formation_energy_eV_per_atom": -0.31, "energy_above_hull_meV_per_atom": 176, "cohesive_energy_eV_per_atom": 4.53, "band_gap_eV": 3.65, "gap_is_direct": false, "least_direct_gap_eV": 3.71, "density_g_per_cm3": 1.62, "volume_Å3_per_atom": 8.81, "magnetic_order": "none", "covalent_groups_of_non_metals_per_formula_unit": {"C13H20BrNO4": 1}, "dimensions_of_bonding": 0, "is_polar": false, "nearest_neighbours_Å": {"H–O": 0.98, "C–H": 1.08, "C–O": 1.21, "C–N": 1.39, "C–Br": 1.98}, "neighbours": {"C1 and C5": "1 H at 1.08 Å and 2 C at 1.33 to 1.49 Å (C–C–C 110 to 111°)", "C2": "1 O at 1.22 Å, 1 N at 1.40 Å and 1 C at 1.47 Å", "C3": "2 H at 1.09 Å (109° apart), 1 C at 1.51 Å and 1 Br at 1.98 Å (C–C–Br 111°)", "C4": "2 O at 1.21 and 1.33 Å and 1 N at 1.39 Å", "C6": "1 H at 1.10 Å, 1 N at 1.46 Å and 2 C at 1.49 and 1.55 Å", "C7, C9 and C12": "3 H at 1.09 Å and 1 C at 1.51 to 1.52 Å", "C8 and C13": "2 H at 1.10 Å (106 to 108° apart) and 2 C at 1.51 to 1.52 Å (C–C–C 111 to 114°)", "C10": "1 O at 1.49 Å and 3 C (1 at 1.51 and 2 at 1.52 Å)", "C11": "1 H at 1.10 Å, 1 O at 1.41 Å and 2 C at 1.52 and 1.55 Å", "H1, H2, H3, H4, H5, H6, H8, H9, H10, H11, H12, H13, H14, H15, H16, H17, H18, H19 and H20": "1 C at 1.08 to 1.10 Å", "H7": "1 O at 0.98 Å, facing 1 O at 1.96 Å (O–H···O 148°)", "O1 and O2": "1 C at 1.21 to 1.22 Å", "O3": "2 C at 1.33 and 1.49 Å (121° apart)", "O4": "1 H at 0.98 Å and 1 C at 1.41 Å", "N": "3 C (1 at 1.39, 1 at 1.40 and 1 at 1.46 Å)", "Br": "1 C at 1.98 Å"}, "lowest_mixture_of_other_formulas": [{"formula": "H2O", "space_group": "R-3", "share_of_atoms": 0.308, "formation_energy_eV_per_atom": -1.067, "structure_is_from": "the Materials Project"}, {"formula": "C", "share_of_atoms": 0.282}, {"formula": "CH4", "space_group": "I-43m", "share_of_atoms": 0.256, "formation_energy_eV_per_atom": -0.258, "structure_is_from": "the Materials Project"}, {"formula": "NH4Br", "space_group": "P-43m", "share_of_atoms": 0.154, "formation_energy_eV_per_atom": -0.6, "structure_is_from": "the Materials Project"}], "energy_above_that_mixture_meV_per_atom": 176}, "measured": ["Measured at 173 K: a = 8.834 Å, b = 9.075 Å, c = 10.728 Å, α = 104.18°, β = 113.76° and γ = 101.37° (Vallat et al., Acta Crystallographica C, 2009; COD 2017046). The relaxed volume is 4.5% smaller. In the measured cell, the relaxed fractional coordinates put every atom but H within 0.13 Å of its measured place, and every H within 0.24 Å. A measured place of H is often rough, above all where it was found with X-rays, which hardly see H and put it too near the atom that it is bonded to."], "notes_on_the_results": {"notes": ["DFT reaches this structure both by itself and after a learned potential has taken the relaxation's first steps. No distortion of lower symmetry was looked for, except any that an order of spins or orbitals brings, so the crystal may be unstable against one.", "The strongest bonds, judged by their lengths, form separate C₁₃H₂₀O₄NBr groups, and the shortest contact between those is H–O at 1.96 Å. Between atoms other than H it is O–O at 2.84 Å.", "No moments survive from a start with parallel spins.", "The band gap is indirect, from the zone-boundary point k = (0, 0, 0.5) to the zone-boundary point k = (−0.5, 0.5, 0.5). The least direct gap lies at the zone-boundary point k = (−0.5, 0.5, 0.5). Here k is in the reciprocal axes of the conventional cell."]}, "run_times": {"relaxation_and_ground_state": ["The learned potential PET-MAD, first guess at the structure, which DFT may not use (78 atoms): 64 s on 4 vCPUs (AMD EPYC).", "r²SCAN+rVV10 single point, 2 runs (78 atoms, spin-polarised): 9 s (12 k-points) and 29 s (18 k-points) on 16 vCPUs.", "r²SCAN+rVV10 relaxation, 4 runs (78 atoms): from 18 s (18 k-points, 2 steps) to 1.8 min (12 k-points, 14 steps) on 16 vCPUs, summing to 3.6 min.", "r²SCAN+rVV10 single point with band energies, 3 runs (78 atoms, 18 k-points): from 17 s (bands at 70 k-points) to 60 s (bands at 31 k-points) on 16 vCPUs, summing to 1.7 min.", "Together these used 99 vCPU-minutes."]}}